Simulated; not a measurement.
{"formula": "Ru0.25Ge0.75O2", "space_group": "P4_2/mnm", "property": "random alloy", "of": {"alloy": "Ru1-xGexO2", "x": 0.75}, "method": {"name": "r²SCAN on a special quasirandom cell of 60 atoms, at 0 K and without the entropy of mixing; the gap is HSE06's without spin–orbit coupling, from that cell's highest filled level to its lowest empty one", "program": "The DFT code, and icet 4.0 for the arrangement", "known_error": "In our one test on a magnet of a 4d or 5d metal HSE06's gap was about 2 eV wider than the measured one, and in 44 magnetic insulators of 3d metals it missed by 0.7 eV on average."}, "notes": ["The gap is that of one small arrangement, whose outermost levels may lie on a few atoms, so it can differ in a larger cell.", "Without a U, r²SCAN's gap in a compound with moments on an open d shell can be several times too narrow, or missing.", "HSE06 can hold up the moments of an open d shell, and open a false gap in a compound that is really a metal, or make a real gap far too wide.", "r²SCAN can choose the wrong magnetic order for an end member, or give one to a crystal that really has none.", "Spin–orbit coupling is left out, though it is strong on Ru, and can change or remove the moments, and with them the order and any gap.", "The distances are means over each shared site's 6 nearest atoms.", "Our list of phases has no other structure of this formula, so none was compared."], "values": {"band_gap_eV": 2.24, "mixing_energy_meV_per_atom": 18.6, "interaction_parameter_eV_per_shared_site": 0.297, "formation_energy_eV_per_atom": -1.643, "net_spin_moment_μB_per_atom": null, "mean_sizes_of_spin_moments_in_atomic_spheres_μB": {"Ru": 1.03}, "density_g_per_cm3": 6.41, "volume_Å3_per_atom": 9.65, "volume_above_vegards_law_percent": 0.6, "mean_nearest_neighbour_distances_Å": {"Ru–O": 1.96, "Ge–O": 1.9}}, "structure": {"cell": {"a": 4.434, "c": 2.944}, "sites": [[{"Ru": 0.25, "Ge": 0.75}, "2a", 0, 0, 0], ["O", "4f", 0.3057, 0.3057, 0]], "relaxed_in": "r²SCAN", "starting_structure": "one between the relaxed RuO2 and GeO2, both begun in the structure of RuO2, which is a measured one from the Crystallography Open Database"}, "ground_state": {"method": "r²SCAN", "program": "dft", "energy_above_hull_meV_per_atom": 19}, "notes_on_the_results": {"notes": ["The cell's spins were started in the antiferromagnetic order that was found for RuO2. No other start was tried, so a lower state may exist, and a real alloy's spins may be disordered. The mixing energy is taken from each end member's own lowest state, which for GeO2 has no moments.", "The cell's net moment of 0.03 μB per atom doesn't count as a value, since it depends on how this one arrangement shares the atoms between the two directions of spin.", "The structure is the supercell's average, in RuO2's symmetry, and the atoms lie up to 0.11 Å from its sites. A learned potential took the relaxation's first steps, and DFT finished it.", "The formation energy is relative to diamond Ge, hcp Ru and O₂ molecules."]}, "run_times": {"this_property": ["r²SCAN single point, 13 runs: from 2 s (6 atoms, 648 k-points) to 2.1 min (12 atoms, 216 k-points, spin-polarised, light settings) on 4 vCPUs (AMD EPYC), summing to 5.2 min.", "r²SCAN single point, 2 runs (spin-polarised): 10 s (12 atoms, 216 k-points, light settings) and 17 min (60 atoms, 180 k-points) on 16 vCPUs (AMD EPYC).", "r²SCAN relaxation, 4 runs (6 atoms): from 2 s (175 k-points, 2 steps) to 14 s (588 k-points, 6 steps) on 4 vCPUs (AMD EPYC), summing to 23 s.", "r²SCAN relaxation, 2 runs (spin-polarised): 38 s (6 atoms, 588 k-points, 5 steps) and 14 min (60 atoms, 80 k-points, 6 steps) on 16 vCPUs (AMD EPYC).", "r²SCAN single point with band energies, 3 runs (spin-polarised): from 19 s (6 atoms, 1,408 k-points, bands at 527 k-points) to 50 min (60 atoms, 180 k-points, bands at 154 k-points) on 16 vCPUs (AMD EPYC), summing to 84 min.", "r²SCAN single point with band energies, 2 runs (6 atoms, 160 k-points): 1 s (bands at 3 k-points) and 2 s (bands at 118 k-points) on 4 vCPUs (AMD EPYC).", "The learned potential PET-MAD, first guess at the structure, which DFT may not use (6 atoms): 15 s on 4 vCPUs (Intel Xeon).", "The learned potential PET-OMat, relaxations of the shaken end members, with the choice of their supercell (60 atoms): 23 s on 4 vCPUs (Intel Xeon).", "icet and the learned potential PET-OMat, search for a special quasirandom structure, and its relaxation to start DFT from (60 atoms): 22 s on 4 vCPUs (Intel Xeon).", "HSE06 single point with band energies (60 atoms, 12 k-points, bands at 2 k-points, spin-polarised): 13 min on 32 vCPUs (AMD EPYC).", "Together these used 38 vCPU-hours.", "Its runs, timed or not, include those on its pure end members."]}}